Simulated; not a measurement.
{"property": "capture of carriers at a defect's level", "host": "tetragonal SrTiO₃", "formula": "SrTiO3", "space_group": "I4/mcm", "defect": "Os on a site of Ti", "symbol": "Os_Ti", "level": "(-1/-2)", "series": ["Capture at the levels of Os_Ti in tetragonal SrTiO₃", "Capture at the (-1/-2) level of Os_Ti in tetragonal SrTiO₃, alone and with a neighbouring defect", "Capture at the (-1/-2) level of defects on a site of Ti in tetragonal SrTiO₃", "Capture at the (-1/-2) level of Os on a cation's site, in several hosts"], "method": "Every value is calculated by DFT, and not measured, in our plane-wave PAW DFT code. Each is under its method's name: the screened hybrid HSE06; DD-r²SCAN, which is r²SCAN with a share of 1/ε∞ = 0.177 of unscreened exact exchange; the middle-range hybrid HISS; or plain r²SCAN, whose gap is too narrow. The cell has 130 sites, on r²SCAN's lattice, with one mean-value k-point and smooth cutoffs centred on 510 eV (HSE06 and HISS) and 540 eV (DD-r²SCAN and r²SCAN). Each charge's start came from a search of many sites, shapes and spins in r²SCAN and HSE06. HSE06 relaxed those starts. To find two states that a downhill path joins, one charge's structure is then given the other charge and relaxed. Each method relaxed both states at those spins, and followed each along the line through the minima, with closed shells kept unpolarised. Lower electronic states were searched for at both minima's structures, and not at the other points. The points take a looser SCF tolerance than the default, which moved a test's energy by under 0.2 meV. Where the carrier leaves its orbital on the defect, the difference of the two curves is extended as a straight line. Levels have Kumagai and Oba's correction (Phys. Rev. B 89, 195205), and count from that method's own band edges. The ions beyond the cell are added, as a second vibration that a point charge displaces, to the relaxation energies, Huang–Rhys factors, light, barriers and cross-sections. Cross-sections follow Alkauskas, Yan and Van de Walle (Phys. Rev. B 90, 075202), on each method's anharmonic curves. All take HSE06's electron–phonon coupling with the bands within 26 meV of the edge, uncorrected for the cell's charge, and a point charge's Sommerfeld factor at HSE06's harmonic mean mass. That analysis is by our own code. There is no spin–orbit coupling, dispersion term, vibrational entropy or narrowing of the gap by vibrations.", "lab_check": {"result": "This kind missed most of the marks that were set before it was compared with measurements. Only its levels passed. The figures are HSE06's, mostly for Si, Ge and GaN, and no gate oxide or silicon nitride was checked.", "levels": "Passed in HSE06 and DD-r²SCAN, and missed in the other two. 55 of 57 were found, and missed by 0.13 eV on average (10% of the gap), and by up to 0.67. DD-r²SCAN's missed by 0.13, HISS's by 0.18 and r²SCAN's by 0.28. Differences within a host missed by 0.14 eV, which is 90% of their mean size, though those over 0.2 eV had the right sign in 93% of pairs. The only three in oxides (Ga₂O₃ and ZnO) were all about 0.4 eV too shallow (34 to 71% of their depth). HSE06's gaps of GaN and AlN are 8% too narrow, and the other hybrids' 5 to 16% too wide. Oxides' gaps may be further off.", "relaxation_energies": "Missed. 20 were too large by 0.17 eV on average (53% of the measured mean), as an offset and not a factor, and the other hybrids' were larger still. In GaN about 0.07 eV of that comes from how the measured ones are defined. Changes within a host were good to 28%, and those over 0.1 eV had the right sign in 96% of pairs. Ten phonon energies were 37% too low, largely as they leave out the ions beyond the cell.", "light": "Missed. All 16 energies were too low, by 0.45 eV on average (17%; DD-r²SCAN's missed by 12% and HISS's by 11%) and by up to 1.3 in ZnO, though changes over 0.2 eV within a host all had the right sign. Ten widths in GaN were within 11% on average, but their order was unreliable.", "cross_sections": "Missed badly. 30 of 44 got a value. The 16 that release under three times their relaxation energy were off by a median factor of 10, and by up to 10⁵. The other 14 were off by a median factor of about 6,000, and by up to 10¹⁰ or more, nearly all too low, as were all 7 at attractive centres.", "barriers": "Missed. The cross-sections' own had a value for only 11, which missed by 0.02 eV on average, or as much as their size. Of the 16 classical barriers on the curves, 8 were under 0.1 eV, and the rest were 0.12 to 2.3 eV. So a high barrier or a small cross-section here doesn't show that the real capture is slow."}, "known_error": "A random sample, of 69 levels of 25 defects, was repeated in HSE06 in a cell about twice as large, at one k-point. In gaps over 2 eV the levels moved by 0.3% of the gap on average, the relaxation energies by 1.5% of their mean and the barriers by 5% of theirs. In narrower gaps those were 1.3%, 7% and 27%, the last mostly in a few cases. Cross-sections typically moved under twofold, but at worst by over 10⁵ (in Ge). By the later, fuller set of those repeats, about one in nine distances between the minima, and one in seven Huang–Rhys factors, moved by 10% or more. Searching 26 crossings in all coordinates changed their barriers by about 20% of their mean, and lowered 5 by over 0.1 eV. In a small cell, VASP's HSE06 repeated 172 sums of the two relaxation energies to 0.3% of their mean in the wider gaps, and to 0.5% in the narrower. In one more it ended in another electronic state, and was 55% higher. A barrier that rests on an extended curve is rough. Searching 47 defects again, with three times the random moves, found a state that was over 0.1 eV lower at 5 of their 154 stable charges (3%), all in oxides.", "definitions": "Q is the mass-weighted distance along the straight line from the higher charge's minimum (x = 0) to the lower's (x = 1). A charge's relaxation energy is its energy at the other's structure above its own minimum. Its phonon energy is from the cell's curvature along Q about that minimum, and its Huang–Rhys factor counts the phonons in its relaxation. A barrier on the curves is the least classical energy at which the two states meet, with the carrier at its band's edge. Tunnelling or a crossing off the line can make a real activation energy far lower, and a repulsive centre's field adds to it. Marcus's is (released − λ)²/4λ, for the mean relaxation energy λ, where the two are within twofold. A capture is inverted if it releases more than the final charge's relaxation energy. Light's energies are vertical ones, between the level and that band's edge. They're given where they lie in the gap and both charges keep the carrier on the defect, and don't show that it glows. A width is at half height, for a Gaussian. It takes one vibration along the line for all those in the cell, and so is narrower than they would give wherever soft and stiff ones both take part. A cross-section is for direct capture by many phonons alone, into one final structure, and is the coefficient over √(3kT/m), with the density-of-states mass. It leaves out capture through excited or hydrogen-like states, other vibrations, Auger capture and light, so a real one can be far larger. The carrier is taken to be in its band, though many oxides trap holes by themselves. A host's atom between the sites, with an empty site beside it, has sometimes just swung aside by about 1 Å, with its bonds whole. A small v is a vacancy.", "notes_with_values_in_HSE06_unless_they_name_another_method": ["This host has a very soft polar vibration, so its values depend more than most on the cell and the lattice.", "Some of these results are doubtful; see the notes after them."], "band_gap_eV": {"HSE06": 3.35, "DD-r²SCAN": 3.75, "HISS": 4.06, "r²SCAN": 2.3}, "level_above_valence_band_eV": {"HSE06": 3.04, "DD-r²SCAN": 3.29, "HISS": 3.79, "r²SCAN": 2.14}, "distance_between_the_minima_u½Å": {"HSE06": 1.33, "DD-r²SCAN": 1.69, "HISS": 1.62, "r²SCAN": 0.85}, "longest_move_of_an_atom_Å": {"HSE06": 0.05, "DD-r²SCAN": 0.07, "HISS": 0.07, "r²SCAN": 0.03}, "part_of_each_relaxation_energy_from_ions_beyond_the_cell_eV": 0.31, "states": [{"charge": -1, "net_spin_μB": 1, "structure_in_HSE06": "One Os lies on a 6-fold site of Ti, with 6 O at 1.99 to 2.04 Å.", "relaxation_energy_eV": {"HSE06": 0.55, "DD-r²SCAN": 0.54, "HISS": 0.63, "r²SCAN": 0.44}, "phonon_energy_meV": {"HSE06": 35, "DD-r²SCAN": 27, "HISS": 32, "r²SCAN": 41}, "Huang_Rhys_factor": {"HSE06": 10.0, "DD-r²SCAN": 12.0, "HISS": 13.0, "r²SCAN": 6.6}}, {"charge": -2, "net_spin_μB": 0, "structure_in_HSE06": "One Os lies on a 6-fold site of Ti, with 6 O at 2.03 Å.", "relaxation_energy_eV": {"HSE06": 0.55, "DD-r²SCAN": 0.55, "HISS": 0.61, "r²SCAN": 0.46}, "phonon_energy_meV": {"HSE06": 34, "DD-r²SCAN": 26, "HISS": 32, "r²SCAN": 42}, "Huang_Rhys_factor": {"HSE06": 11.0, "DD-r²SCAN": 12.0, "HISS": 13.0, "r²SCAN": 6.9}}], "electron_capture": {"reaction": "Os_Ti(-1) + e⁻ → Os_Ti(-2)", "centre": "repulsive", "energy_released_eV": {"HSE06": 0.31, "DD-r²SCAN": 0.46, "HISS": 0.27, "r²SCAN": 0.16}, "barrier_on_the_curves_eV": {"HSE06": 0.03, "DD-r²SCAN": 0.0, "HISS": 0.05, "r²SCAN": 0.05}, "Marcus's_barrier_eV": {"HSE06": 0.03, "DD-r²SCAN": 0.0, "HISS": 0.05, "r²SCAN": 0.05}, "absorbed_light_that_frees_the_carrier_eV": {"HSE06": 0.87, "DD-r²SCAN": 1.01, "HISS": 0.9, "r²SCAN": 0.6}, "no_cross_section": "No usable electron–phonon coupling was obtained."}, "hole_capture": {"reaction": "Os_Ti(-2) + h⁺ → Os_Ti(-1)", "centre": "attractive", "energy_released_eV": {"HSE06": 3.04, "DD-r²SCAN": 3.29, "HISS": 3.79, "r²SCAN": 2.14}, "barrier_rests_on_an_extended_curve_in": "HSE06, DD-r²SCAN, HISS and r²SCAN", "barrier_on_the_curves_eV": {"HSE06": "over 2.5", "DD-r²SCAN": "over 2.5", "HISS": "over 2.5"}, "Marcus's_barrier_eV": {"HSE06": "over 2.5", "DD-r²SCAN": "over 2.5", "HISS": "over 2.5", "r²SCAN": 1.61}, "emitted_light_eV": {"HSE06": 2.49, "DD-r²SCAN": 2.74, "HISS": 3.16, "r²SCAN": 1.7}, "its_width_at_0_K_eV": {"r²SCAN": 0.41}, "doubts_on_the_cross_section": "In HSE06 the capture releases over three times its relaxation energy, where one vibration gives far too little, and other routes usually take over. The coupling along the line is very weak, as it is where symmetry forbids it, so other vibrations, or a band just past the edge, may carry the capture. An attractive centre often captures much faster through its hydrogen-like states.", "direct_multiphonon_cross_section_at_300_K_cm²": {"HSE06": "under 1e-24", "DD-r²SCAN": "under 1e-24", "HISS": "under 1e-24", "r²SCAN": "under 1e-24"}, "in_HSE06": {"coupling_eV_per_u½Å": 0.0026, "coupling_taken_at": "Os_Ti(-1)", "Sommerfeld_factor_at_300_K": 1.7}}, "agreement_between_methods": {"the_level_lies": {"in the gap's upper half": "HSE06, DD-r²SCAN, HISS and r²SCAN"}, "the_lower_barrier_on_the_curves_is": {"the electron's": "HSE06, DD-r²SCAN, HISS and r²SCAN"}, "the_electron's_capture_is": {"not inverted": "HSE06, DD-r²SCAN, HISS and r²SCAN"}, "the_hole's_capture_is": {"inverted": "HSE06, DD-r²SCAN, HISS and r²SCAN"}, "range_of_λ_among_the_hybrids_as_percent_of_its_mean": 13}, "atoms_in_HSE06": {"orbital_that_takes_the_carrier": "By Löwdin's projections at x = 0.5 and one k-point, which can make like atoms differ, it has 63% on Os1 (mostly d), and 2% on the half of the atoms that is furthest from the defect.", "bonds_and_near_distances_that_change_most_Å_from_-1_to_-2": ["Ti2–O1 1.909 → 1.836", "Ti2–O11 1.946 → 2.018", "Ti1–O3 1.903 → 1.835", "Ti5–O11 1.981 → 1.917", "O7–Ti3 1.992 → 1.932", "Ti4–O9 2.017 → 1.959"], "columns": "atom | place at x = 0, in Å from the defect's middle | move to x = 1, in Å | moments at x = 0 and 1, in μB | Bader charges likewise", "about_those_places": "The cell is periodic, and some of these atoms lie nearer to each other, or to the defect's middle, by their images in the next cell than by these places."}, "curves_in_HSE06": {"columns": "x | Q in u½Å | the cell's energy in eV above its own minimum, of Os_Ti(-1) | of Os_Ti(-2). Brackets mark a point that the curve leaves out, as one charge's electrons are changing their state there or before it, and a dash one that wasn't obtained.", "points": ["-2.93 | -3.90 | 2.621 | (3.930)", "-2.22 | -2.95 | 1.424 | (2.639)", "-1.50 | -2.00 | 0.619 | 1.562", "-0.75 | -1.00 | 0.146 | 0.746", "0.00 | 0.00 | 0.000 | 0.243", "0.25 | 0.33 | 0.016 | 0.137", "0.50 | 0.66 | 0.063 | 0.061", "0.75 | 1.00 | 0.141 | 0.015", "1.00 | 1.33 | (0.241) | 0.000", "1.75 | 2.33 | (0.636) | 0.147", "2.51 | 3.34 | – | 0.625", "3.21 | 4.27 | – | 1.433", "3.89 | 5.17 | – | 2.640"]}, "host_crystal": {"primitive_cell_Å": ["-5.5178 0.0000 0.0000", "0.0000 -5.5178 0.0000", "2.7589 2.7589 3.9129"], "supercell_matrix": [[-2, 1, 0], [-1, -1, 1], [2, 1, 3]], "nearest_image_Å": 12.3, "means_over_directions_in_r²SCAN": {"optical_permittivity": 5.65, "static_permittivity": 335.0, "mean_longitudinal_optical_phonon_meV": 91}, "masses_of_one_band_and_valley_in_HSE06": {"electron": {"density_of_states": 1.0, "harmonic_mean": 0.59}, "hole": {"density_of_states": 3.2, "harmonic_mean": 1.2}}}, "notes_on_the_results": {"notes_with_values_in_HSE06_unless_they_name_another_method": ["In HSE06, DD-r²SCAN and HISS the carrier changes its orbital on the defect between the minima. The curves keep to one orbital, so barriers beyond that change are less sure.", "In the search for starts, HSE06's perfect cell of this host gained energy by distorting, and a defect's two charges may take unequal parts of that gain."]}, "run_times": ["HSE06 relaxation and search for lower electronic states in our DFT code, 3 runs (130 atoms): 31 to 50 s each on one H100.", "HSE06 in our DFT code: both charges' relaxations, the points of both curves, and the searches for lower electronic states (130 atoms): 241 s on one H100.", "HSE06 relaxation of the perfect supercell, and band edges in the primitive cell, in our DFT code (130 atoms): 22 s on one H100.", "HSE06 electron–phonon couplings with the band edges in our DFT code (130 atoms): 100 s on one H100.", "DD-r²SCAN in our DFT code: both charges' relaxations, the points of both curves, and the searches for lower electronic states (130 atoms): 356 s on one H100.", "DD-r²SCAN relaxation of the perfect supercell, and band edges in the primitive cell, in our DFT code (130 atoms): 32 s on one H100.", "HISS in our DFT code: both charges' relaxations, the points of both curves, and the searches for lower electronic states (130 atoms): 425 s on one H100.", "HISS relaxation of the perfect supercell, and band edges in the primitive cell, in our DFT code (130 atoms): 38 s on one H100.", "r²SCAN in our DFT code: both charges' relaxations, the points of both curves, and the searches for lower electronic states (130 atoms): 1,112 s on 32 vCPUs (Intel Xeon 6975P-C).", "r²SCAN relaxation of the perfect supercell, and band edges in the primitive cell, in our DFT code (130 atoms): 18 s on 32 vCPUs (Intel Xeon)."]}